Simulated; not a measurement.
{"formula": "AgTa(PO4)2", "space_group": "C2/m", "property": "refractive index and optical absorption", "method": {"name": "r²SCAN by independent particles, moved to HSE06's gap, without excitons, local fields, phonons or spin–orbit coupling", "program": "dft", "known_error": "In our tests on 54 crystals with direct gaps over 1.2 eV, it missed the refractive index measured below the gap by 3% on average, while Abbe numbers were about a quarter too high, and absorption near the edge was often only half the measured."}, "notes": ["The onsets share the error of HSE06's gap. In our tests on 25 oxides of early transition metals to which it gave 2 to 4 eV, HSE06 missed the measured gap, mostly an edge of absorption, by 0.4 eV on average, and was usually too wide.", "The remaining notes are on the crystal's structure and ground state.", "r²SCAN puts Cu's and Ag's filled d levels too high, so such a compound's gap is typically 0.8 to 1.5 eV too narrow, and can close.", "With spin–orbit coupling a gap in r²SCAN is usually too narrow, so it needn't be nearer the real one than the gap without."], "caution": "Some of these results are doubtful; see the notes after them.", "structure": {"cell": {"a": 8.653, "b": 5.262, "c": 8.106, "beta": 99.32}, "sites": [["Ag", "2a", 0, 0, 0], ["Ta", "2c", 0, 0, 0.5], ["P", "4i", 0.3159, 0, 0.2907], ["O", "4i", 0.1984, 0, 0.417], ["O", "4i", 0.239, 0, 0.1135], ["O", "8j", 0.0778, 0.2643, 0.6653]], "relaxed_in": "r²SCAN", "starting_structure": "a calculated one from the Alexandria database"}, "values": {"refractive_index_at_long_wavelengths": 1.72, "electronic_permittivity": 2.97, "refractive_index_at_589_nm": 1.75, "refractive_index_at_589_nm_by_polarisation": {"along b": 1.74, "at 39° from c": 1.76, "at 30° from a": 1.77}, "birefringence_at_long_wavelengths": 0.027, "birefringence_at_589_nm": 0.03, "abbe_number": 33, "onset_of_direct_absorption_at_1_per_μm_eV": 4.09, "onset_above_band_gap_eV": 0.24, "onset_of_direct_absorption_at_10_per_μm_eV": 5.39, "direct_absorption_at_589_nm_per_μm": 0, "efficiency_of_an_ideal_solar_cell_0.5_μm_thick_by_direct_absorption_percent": 0.0}, "ground_state": {"method": "r²SCAN", "program": "dft", "energy_above_hull_meV_per_atom": 13, "magnetic_order": "none"}, "notes_on_the_results": {"notes": ["Every transition is moved up by 1.17 eV, which makes the least direct gap 3.91 eV, as in HSE06. The band gap in HSE06 is 3.86 eV, and without phonons nothing is absorbed between the two.", "The transition across r²SCAN's least direct gap, at Γ, is forbidden or nearly so: its Kane energy 2|p|²/m is under 0.01 eV. The first transition at that point whose mean Kane energy is 1 eV or more lies 2.27 eV higher.", "Some polarisation reaches 1 per μm at 4.01 eV, and at 4.43 eV all of them do, a spread of 0.42 eV. The first polarisation lies at 22° from c and the last along b, 90° apart.", "Up to 11 eV, the mean ε₂, smoothed, has peaks of 0.41 at 4.5 eV, 0.64 at 5.4 eV, 3.7 at 6.5 eV and 2.3 at 8.0 eV.", "Spin–orbit coupling, which is left out, narrows the least direct gap by 0.11 eV, and may move the onsets by as much."]}, "run_times": {"this_property": ["HSE06 single point with band energies (12 atoms, 63 k-points, bands at 8 k-points): 20 s on 16 vCPUs (AMD EPYC).", "r²SCAN single point with independent-particle optics, 2 runs (12 atoms, 96 k-points): 13 s (1 k-point for the optics, 25 empty bands) and 5.2 min (44 empty bands) on 4 vCPUs (AMD EPYC).", "Together these used 27 vCPU-minutes."]}}